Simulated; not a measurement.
{"formula": "Ca3MnN3", "space_group": "Cmcm", "property": "surface energy and band edges", "of": {"face": "(0 1 0)", "termination": "Ca, with 2 Ca at 0.08 Å beneath it as cut"}, "method": {"name": "r²SCAN on a slab, with HSE06 for the band edges that are marked so", "program": "dft", "known_error": "Magnets with a gap are untested, and on ten faces of other crystals ionisation energies were on average 0.8 eV too low in r²SCAN and 0.4 eV off in HSE06, and up to 1.7 and 1.1 too low."}, "notes": ["The slab was started in the crystal's magnetic order, and no other was tried at the face.", "The band edges are the crystal's own, and leave out the face's states in the gap.", "The moments are sizes, for each element's outermost atoms, however deep those lie. Each is within a sphere whose radius is about 0.4 of its atom's shortest bond, so a change in that bond at the face changes the value by that alone.", "The cut breaks 14.4 Ca–N (2.38 to 2.47 Å) bonds per nm², for the two new faces together.", "The slab's atoms weren't shaken in DFT, so any distortion that orders the orbitals at the face may have been missed. In our tests with a U on six faces whose ions have a choice of orbitals, shaking lowered two surface energies, by 12 and 23%.", "The slab is bare and stoichiometric. A learned potential (PET-OMat) chose its cut and starting positions, from which r²SCAN relaxed it, with its middle held. A reconstruction may have been missed.", "The remaining notes are on the crystal's structure and ground state.", "r²SCAN can choose the wrong magnetic order, or give one to a crystal that really has none."], "caution": "Some of these results are doubtful; see the notes after them.", "values": {"surface_energy_J_per_m2": 0.83, "ionisation_energy_eV": 1.67, "electron_affinity_eV": 1.22, "ionisation_energy_hse06_eV": 2.51, "electron_affinity_hse06_eV": 0.97, "gap_at_face_eV": 0.3, "empty_surface_states_below_conduction_bottom_eV": 0.15, "tensile_surface_stress_averaged_over_directions_N_per_m": 1.3, "outer_atoms_move_out_from_slab_middle_A": {"Ca": 0.12}, "moment_within_spheres_of_topmost_atoms_μB": {"Mn": 1.62}, "their_moment_within_spheres_in_the_crystal_μB": {"Mn": 1.56}}, "structure": {"cell": {"a": 8.338, "b": 10.185, "c": 5.011}, "sites": [["Ca", "4c", 0, 0.1078, 0.25], ["Ca", "8g", 0.2124, 0.384, 0.25], ["Mn", "4c", 0, 0.6995, 0.25], ["N", "4c", 0, 0.8745, 0.25], ["N", "8g", 0.1921, 0.6255, 0.25]], "relaxed_in": "r²SCAN", "starting_structure": "a calculated one from the Materials Project", "slab": {"atoms": 56, "thickness_A": 20.4, "surface_cell": {"a": 5.01, "b": 8.34, "gamma": 90.0}}}, "ground_state": {"method": "r²SCAN", "program": "dft", "energy_above_hull_meV_per_atom": 0, "magnetic_order": "antiferromagnetic"}, "notes_on_the_results": {"notes": ["The ionisation energy lies outside the usual range, so it may be wrong.", "The lowest of the face's empty states lies only 1.36 eV under the vacuum level, and so may reach well outside the face.", "The remaining notes are on the crystal's structure and ground state.", "Without a U, the gap in r²SCAN of a compound with moments on an open d shell can be several times too narrow."]}, "run_times": {"this_property": ["The learned potential PET-OMat, first guess at the structure, which DFT may not use (14 atoms): 11 s on 4 vCPUs (AMD EPYC).", "The learned potential PET-OMat, screening and relaxations of candidate slabs, 3 runs (at most 96 atoms): from 48 s (1 face) to 6.2 min (12 faces) on 16 vCPUs (AMD EPYC), summing to 8.6 min.", "r²SCAN relaxation in a fixed cell, 6 runs (spin-polarised, cell with vacuum): from 56 s (56 atoms, 15 k-points, 4 steps) to 2.7 min (70 atoms, 12 k-points, 5 steps) on 16 vCPUs (AMD EPYC), summing to 9.6 min.", "r²SCAN single point, 12 runs (spin-polarised): from 16 s (14 atoms, 175 k-points) to 2.5 min (70 atoms, 20 k-points, cell with vacuum) on 16 vCPUs (AMD EPYC), summing to 12 min.", "r²SCAN single point with band energies, 3 runs (spin-polarised, cell with vacuum): from 1.8 min (56 atoms, 24 k-points, bands at 22 k-points) to 5.0 min (70 atoms, 20 k-points, bands at 20 k-points) on 16 vCPUs (AMD EPYC), summing to 9.4 min.", "r²SCAN single point with band energies, 2 runs (14 atoms, bands at 1 k-point, spin-polarised): 20 s (36 k-points) and 36 s (90 k-points) on 4 vCPUs (AMD EPYC).", "HSE06 single point with band energies (14 atoms, 36 k-points, bands at 2 k-points, spin-polarised): 32 s on 16 vCPUs (AMD EPYC).", "HSE06 single point, 3 runs (42 atoms, spin-polarised, cell with vacuum): from 2.6 min (6 k-points) to 3.5 min (8 k-points) on 16 vCPUs (AMD EPYC), summing to 9.4 min.", "Together these used 13 vCPU-hours.", "These runs were for 3 cuts of its faces together."]}}